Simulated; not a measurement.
{"formula": "In2AlSbSe6", "space_group": "C2/c", "property": "orbital make-up of the electronic states", "method": {"name": "r²SCAN+rVV10, with Löwdin's projections of the states", "program": "our DFT code", "known_error": "In our tests on 61 crystals, our DFT code and VASP agreed within 0.05 eV on a centre and 1 point on a share nine times in ten, but another choice of orbitals often changes a share by 10 to 60% of itself, and typically moves a centre by 0.1 eV, or by 0.3 for an early metal's d and 0.7 for a metal's p."}, "notes": ["Our DFT code projects the states on free atoms' orbitals, made orthogonal by Löwdin's method, and our own script averages over energy, so counts and shares are approximate.", "A shell's centre is the mean energy of the middle 80% of its filled states, over all its element's atoms, and its marks are the means around their 10% and 90% points. Its count includes its share of the bonds, so a formally empty shell has one too.", "Energies are from the valence-band top, and states are counted down to −17 eV. A shell may have gaps between its marks, so its centre is a mean and needn't be a level. Weight in a distant band can pull a mark far out, and the centre too.", "The shares of the highest filled and the lowest empty state are means over any states that are degenerate with them. Those within 0.3 eV can differ, since a flatter band nearby can outweigh that state.", "The rest of the states lies in shells that aren't named, such as most elements' outer s, or in no orbital, as between the atoms.", "These states are calculated without spin–orbit coupling, which would split In 5p, Sb 5p and Se 4p.", "The remaining notes are on the crystal's structure and ground state.", "The gap in r²SCAN+rVV10 is typically 20 to 30% too narrow, by our tests."], "structure": {"cell": {"a": 13.635, "b": 13.638, "c": 7.007, "beta": 112.85}, "sites": [["In", "8f", 0.0867, 0.0935, 0.1236], ["Al", "4e", 0, 0.6721, 0.25], ["Sb", "4e", 0, 0.4201, 0.25], ["Se", "8f", 0.1235, 0.4399, 0.6858], ["Se", "8f", 0.1279, 0.0813, 0.5261], ["Se", "8f", 0.1307, 0.2669, 0.0631]], "relaxed_in": "r²SCAN+rVV10", "starting_structure": "a calculated one from the Alexandria database"}, "values": {"filled_shells": {"In 5s": {"electrons_per_atom": 1.0, "centre_eV": -6.03, "lower_mark_eV": -12.4, "upper_mark_eV": -3.7}, "In 5p": {"electrons_per_atom": 1.5, "centre_eV": null, "lower_mark_eV": null, "upper_mark_eV": -1.7}, "Al 3p": {"electrons_per_atom": 1.7, "centre_eV": null, "lower_mark_eV": null, "upper_mark_eV": -1.7}, "Sb 5s": {"electrons_per_atom": 1.9, "centre_eV": -7.94, "lower_mark_eV": -11.9, "upper_mark_eV": -1.0}, "Sb 5p": {"electrons_per_atom": 2.4, "centre_eV": null, "lower_mark_eV": null, "upper_mark_eV": -1.6}, "Se 4p": {"electrons_per_atom": 4.5, "centre_eV": -2.37, "lower_mark_eV": -5.1, "upper_mark_eV": -0.7}}, "shares_within_0.3_eV_of_the_valence_band_top_percent": {"Se 4p": 82, "Sb 5s": 10, "Sb 5p": 2, "In 5p": 2, "Al 3p": 1, "the rest": 3}, "shares_within_0.3_eV_of_the_conduction_band_bottom_percent": {"Sb 5p": 29, "Se 4p": 27, "In 5s": 20, "Al 3p": 8, "In 5p": 2, "the rest": 14}, "shares_of_the_highest_filled_state_percent": {"Se 4p": 81, "Sb 5s": 13, "Sb 5p": 2, "In 5p": 1, "In 5s": 1, "the rest": 2}, "shares_of_the_lowest_empty_state_percent": {"Sb 5p": 28, "Se 4p": 25, "In 5s": 22, "Al 3p": 10, "In 5p": 1, "the rest": 14}}, "ground_state": {"method": "r²SCAN+rVV10", "program": "our DFT code", "energy_above_hull_meV_per_atom": 85, "magnetic_order": "none"}, "notes_on_the_results": {"notes": ["Part of In 5p lies far down, among the s bands, which pull its lower mark down to −12.8 eV, and can pull its centre too, which comes out at −5.42 eV, so neither is given as a value.", "Part of Al 3p lies far down, among the s bands, which pull its lower mark down to −13.0 eV, and can pull its centre too, which comes out at −6.16 eV, so neither is given as a value.", "Part of Sb 5p lies far down, among the s bands, which pull its lower mark down to −9.8 eV, and can pull its centre too, which comes out at −3.61 eV, so neither is given as a value."]}, "run_times": {"this_property": ["Our DFT code, r²SCAN+rVV10 single point with density of states (20 atoms, 36 k-points, 324-point k-mesh for the density of states): 91 s on 16 vCPUs (AMD EPYC)."]}}